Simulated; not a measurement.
{"formula": "Ca2CuCoN2", "space_group": "Pmmm", "property": "effective masses", "method": {"name": "r²SCAN without spin–orbit coupling or phonons, as the bare bands' conductivity masses, averaged over each edge's carriers at 300 K", "program": "The DFT code and BoltzTraP2 26.3.1", "known_error": "We have no test on magnets, whose masses depend strongly on the functional."}, "notes": ["A carrier's mass is the harmonic mean over directions.", "The distance to the next band is the least at one k-point, among the states within 0.1 eV of the edge.", "The moments are held in their order, which a real crystal may have lost at 300 K. Another order, even of nearly the same energy, can halve or double a heavy mass.", "Values are capped at 50 mₑ. A heavier mass is only rough, and the interpolation's noise can make it far too light.", "The remaining notes are on the crystal's structure and ground state.", "r²SCAN can choose the wrong magnetic order, or give one to a crystal that really has none."], "caution": "Some of these results are doubtful; see the notes after them.", "values": {"electron_mass_mₑ": 0.36, "electron_masses_by_direction_mₑ": {"along c": 0.22, "along b": 0.3, "along a": 2.4}, "electron_density_of_states_mass_mₑ": 1.0, "effective_density_of_conduction_states_at_300_K_per_cm3": 2.6e+19, "distance_to_the_next_conduction_band_of_its_spin_eV": 0.01, "hole_mass_mₑ": 1.6, "hole_masses_by_direction_mₑ": {"along b": 0.66, "along a": 3.0, "along c": "over 50"}, "hole_density_of_states_mass_mₑ": 4.0, "effective_density_of_valence_states_at_300_K_per_cm3": 2e+20, "distance_to_the_next_valence_band_of_its_spin_eV": 0.03}, "structure": {"cell": {"a": 3.539, "b": 3.694, "c": 6.899}, "sites": [["Ca", "2q", 0, 0, 0.248], ["Cu", "1f", 0.5, 0.5, 0], ["Co", "1h", 0.5, 0.5, 0.5], ["N", "1b", 0.5, 0, 0], ["N", "1g", 0, 0.5, 0.5]], "relaxed_in": "r²SCAN", "starting_structure": "a calculated one, made by putting other elements into a structure from the Materials Project or the Crystallography Open Database and relaxing it with the learned potential PET-OMat"}, "ground_state": {"method": "r²SCAN", "program": "dft", "energy_above_hull_meV_per_atom": 6, "magnetic_order": "antiferromagnetic"}, "notes_on_the_results": {"notes": ["Holes: 0.66 mₑ along b, 3.04 along a and over 87 along c, with a harmonic mean of 1.63. Their density-of-states mass, with all bands and valleys, is 4.04 mₑ. At the edge's own wavevector, the next band of its spin lies 0.23 eV lower. Among the states within 0.1 eV of the edge, that vertical distance falls to about 0.03 eV.", "HSE06 puts a band edge in another valley, so the masses may differ from these.", "The gap of these bands, 0.45 eV, is well under HSE06's, 1.26, but HSE06 can overstate the gaps of such compounds, so either may be the nearer.", "The real crystal may be a metal, without these band edges.", "The magnetic cell is twice as large as the crystal's primitive cell. That folds the bands, so the next band can be the same one, brought from another wavevector.", "The remaining notes are on the crystal's structure and ground state.", "Without a U, the gap in r²SCAN of a compound with moments on an open d shell can be several times too narrow."]}, "run_times": {"this_property": ["r²SCAN single point with band energies, 6 runs (12 atoms, 243 k-points, spin-polarised): from 16 s (bands at 62 k-points) to 43 s (bands at 320 k-points) on 16 vCPUs (AMD EPYC), summing to 2.6 min.", "BoltzTraP2, band interpolation and Boltzmann transport (12 atoms, 16 bands, 811 irreducible k-points): 48 s on 4 vCPUs (AMD EPYC).", "Together these used 45 vCPU-minutes."]}}